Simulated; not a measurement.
{"what": "Modifying a surface, as before an etch: added S, on bare W(110)", "coverage": "3 S atoms in the cell, which is 3.5 per nm², or 1/4 for each (1×1) cell of the unreconstructed face", "series": "The coverage changes, through 1, 3, 4, 6, 9 and 12 in the cell.", "method": "Plane-wave PAW DFT in our DFT code, with a smooth cutoff centred on 570 eV, a shifted 4×4 mesh, a dipole correction, and Gaussian smearing of 0.2 eV, extrapolated to zero. Slabs and gases were relaxed in r²SCAN+rVV10. RPBE and rev-vdW-DF2 are single points on the r²SCAN+rVV10 structures and lattice, and of those only rev-vdW-DF2 has dispersion. The cell keeps the untreated lattice, so a modified layer can be strained. Energies have no zero-point, thermal or spin–orbit terms, and none is a barrier. Each slab's energy had a search for lower electronic states, spin-polarised ones included. Each gas is the lowest of a few shapes, in each functional's own lowest spin, which needn't be the measured ground state.", "starting_surface": "W₆₀, over 84.8 Å². The slab was cut from the bulk crystal, with 5 atomic layers. The lowest 2 are held at the bulk's places.", "search": "Basin hopping with short anneals, on the learned potentials PET-MAD-XS and PET-MAD-S (1.6), which have no spin, tried 7,221 structures, with the added atoms on the surface, in its bonds and beneath it. The lowest structures with other added elements were also tried here, first on a learned potential. The surface's own atoms could move, but none was added or lost. A structure didn't count if a molecule had come off, if two like added atoms had bonded, if one lay among the held atoms, or if it stood over 6 Å above the starting top. DFT calculated 16 of them and relaxed 1, with PET-MAD-S choosing the optimiser's steps. DFT ranked them without spin, apart from the few that had a search for lower states. The lowest in this cell needn't be the real surface's form, nor one that it can reach.", "known_errors": "This kind's check against measurements passed for structures, and missed for energies and levels. In r²SCAN+rVV10, 25 bond lengths of adatoms on metals, Si and Ge were off by a mean 1.3% (0.03 Å), and the commonest site was right in all 30 layers, though for I on Ni(100) the lowest structure was a rebuilt one, and not the measured overlayer. It overbound H, O, Cl and I on metals by a mean 12% of the bond to the free atom (0.41 eV in 14 cases, against a mark of 8%), and by 28% in the four with a halogen. On those 14, rev-vdW-DF2 erred by 12% and RPBE by 5%. They take the lowest calculated coverage, which can be below the measured one. In r²SCAN+rVV10, eight changes of a work function, ionisation energy or electron affinity were off by a mean 38% (0.51 eV, against a mark of 25%), and 11 of 12 measured signs were right. The largest error was 87% (2.6 eV), for O on diamond, where the search found a rebuilt layer that the real surface needn't have. Against nine measured enthalpies of reactions among main-group gases, the bare electronic energies were off by a mean 2% (0.16 eV) in r²SCAN+rVV10, 8% in RPBE, 5% in rev-vdW-DF2 and 2% in HSE06. Against four of tungsten's fluorides, which also lack spin–orbit coupling, r²SCAN+rVV10 overbound by a mean 7% (0.9 eV). Removal energies haven't been checked against measurements, and aren't etch rates. They can jump by several eV between coverages, with how well the hole heals. Of about 1,600 whose remaining atoms another calculation also reached, a fifth were over 10% lower with the rest in its lowest known form. RPBE's removal energies can be far below the others'. In one test each on Si, TiN and HfO₂, relaxing the slabs in RPBE at its own volume raised them by 1, 5 and 19% (up to 0.65 eV), which closed under a fifth of that difference. A second search, twice as hard and from another seed, ended over 0.05 eV a cell above or below the first in 3 of 78 plain overlayers, and in 33 of 76 rebuilt layers. Those 33 differed by a median 3% of the mean reaction energy (0.04 eV), and four by over 10%. On the same structures and one k-point, VASP differed from our DFT code by a mean 0.7% in both 173 reaction energies (0.01 eV) and 100 removal energies (0.03 eV).", "lowest_structure_in_r²SCAN+rVV10": "The added atoms lie on the surface, and break none of its back bonds.", "reaction_energies_eV (negative is downhill)": [{"reaction": "1/2 S₂(g) → S(surface)", "mean_from_the_starting_surface": {"r²SCAN+rVV10": -4.2, "RPBE": -3.45, "rev-vdW-DF2": -3.93}, "methods_on_its_sign": "they agree", "mean_from_1_to_3_in_the_cell": {"r²SCAN+rVV10": -4.26, "RPBE": -3.5, "rev-vdW-DF2": -4.0}}, {"reaction": "S(g) → S(surface)", "mean_from_the_starting_surface": {"r²SCAN+rVV10": -6.63, "RPBE": -5.79, "rev-vdW-DF2": -6.39}, "methods_on_its_sign": "they agree"}, {"reaction": "H₂S(g) → S(surface) + H₂(g)", "mean_from_the_starting_surface": {"r²SCAN+rVV10": -3.39, "RPBE": -2.68, "rev-vdW-DF2": -3.16}, "methods_on_its_sign": "they agree"}], "taking_off_an_atom": {"about": "The energy to take one atom of the surface into the gas, alone or with ligands from within 5 Å. PET-MAD-S ranked up to 12 unlike atoms that have enough within that reach, mostly with only their own and the nearest others, and DFT relaxed what the easiest of those left behind. That had no further search, so each value is an upper bound on its reaction's energy in this cell. A lone atom was taken from a modified site. Bonds and moves are net changes, since a like atom can drop into the hole. Only these products were tried.", "from_this_surface": [{"leaves_as": "W(g)", "its_unpaired_electrons_in_r²SCAN+rVV10": 6, "energy_eV": {"r²SCAN+rVV10": 9.84, "RPBE": 8.8, "rev-vdW-DF2": 10.0}, "methods_on_the_sign": "they agree", "bonds_cut": {"W–W": 6, "W–S": 1}, "net_bonds_gained_by_the_rest": {"W–S": -2}, "atoms_tried": 2, "largest_move_of_the_rest_Å": 0.49}], "from_the_starting_surface": [{"leaves_as": "W(g)", "its_unpaired_electrons_in_r²SCAN+rVV10": 6, "energy_eV": {"r²SCAN+rVV10": 10.45, "RPBE": 9.5, "rev-vdW-DF2": 10.59}, "methods_on_the_sign": "they agree", "bonds_cut": {"W–W": 6}, "atoms_tried": 1, "largest_move_of_the_rest_Å": 0.06}]}, "the_modified_layer": {"about": "All in r²SCAN+rVV10, as means over each group. For the surface's own atoms, two numbers are the values before and after the modification. Bonds are judged by distance. A back bond joins two of the starting surface's atoms, other than H and terminal groups, and counts as broken once it's 25% longer or another atom has gone into it. ICOHP (more negative for a stronger covalent bond, and not a bond energy) and the bond order ICOBI come from our DFT code's own, still provisional projection, and compare only between bonds of the same elements. Bader's charges are left out where their basins are in doubt. Löwdin's depend on the projection, and show only trends.", "added_atoms": [{"atoms": "3 S, bonded to 4 W", "height_over_those_Å": 1.68, "Bader_charge_e": -0.91, "Löwdin_charge_e": -0.29, "S–W": {"length_Å": 2.585, "range_Å": [2.38, 2.8], "ICOHP_eV": -2.7, "ICOBI": 0.43}}], "lowest_and_highest_added_atom_over_the_starting_top_Å": [1.71, 1.71], "mean_distance_to_the_nearest_like_added_atom_Å": {"S": 5.47}, "the_surface's_atoms": [{"atoms": "12 W, bonded to 1 S of the added atoms", "rise_Å": 0.03, "Bader_charge_e": [-0.07, 0.16], "change_of_Löwdin_charge_e": 0.08, "back_bonds_an_atom": {"before": 6.0, "kept": 6.0}, "kept_back_bonds": {"to": "W", "length_Å": [2.717, 2.725], "ICOHP_eV": [-2.6, -2.46], "ICOBI": [0.621, 0.573]}}], "broken_back_bonds_in_the_cell": 0}, "levels_eV": {"work_function_before_and_after": {"r²SCAN+rVV10": [4.93, 4.84], "RPBE": [4.64, 4.61], "rev-vdW-DF2": [5.0, 4.92]}, "its_change": {"r²SCAN+rVV10": -0.09, "RPBE": -0.04, "rev-vdW-DF2": -0.08}}, "other_structures": {"others_that_r²SCAN+rVV10_relaxed_to_within_0.01_to_0.2_eV_a_cell": 0}, "structure": {"about": "Relaxed in r²SCAN+rVV10, in Cartesian Å, and without its 36 deepest atoms.", "cell": [[10.485, 0.0, 0.0], [-3.813, 8.088, 0.0], [0.0, 0.0, 28.0]], "added": ["S -1.43 6.74 12.58", "S 3.34 4.04 12.58", "S 8.10 1.35 12.58"], "others": ["W 5.24 7.42 10.91", "W -0.48 4.72 10.91", "W 4.29 2.02 10.91", "W 7.15 3.37 10.91", "W 1.43 0.67 10.91", "W 2.38 6.07 10.91", "W 7.54 6.03 10.89", "W 1.82 3.33 10.89", "W -0.87 2.06 10.89", "W 0.08 7.45 10.89", "W 6.59 0.64 10.89", "W 4.85 4.76 10.89", "W 3.81 6.74 8.74", "W -1.91 4.04 8.74", "W 2.86 1.35 8.74", "W 0.00 0.00 8.74", "W 0.95 5.39 8.74", "W 5.72 2.70 8.74", "W 8.10 1.35 8.71", "W -1.43 6.74 8.71", "W 3.34 4.04 8.71", "W 6.20 5.39 8.67", "W 0.48 2.70 8.67", "W 5.24 0.00 8.67"]}, "run_times": ["r²SCAN+rVV10 relaxation of the starting surface in our DFT code, with other functionals' single points (60 atoms): 1,754 s on 16 vCPUs (AMD EPYC).", "r²SCAN+rVV10 relaxations of a gas in our DFT code, with other functionals' single points, 5 runs (1 to 3 atoms): 29 to 671 s each on 8 vCPUs (AMD EPYC).", "relaxations with the treatment undone, on the learned potential PET-MAD-S (1.6): 19 s on 32 vCPUs (Intel Xeon 6975P-C).", "r²SCAN+rVV10 relaxations of the surfaces that products leave behind, in our DFT code, with other functionals' single points, 2 runs (59 to 62 atoms): 633 to 1,119 s each on 32 vCPUs (AMD EPYC).", "basin hopping on the learned potentials PET-MAD-XS and PET-MAD-S (1.6), 2 runs (63 atoms): 374 to 449 s each on 16 vCPUs (Intel Xeon).", "r²SCAN+rVV10 relaxations of a coverage's candidates in our DFT code, with other functionals' single points (63 atoms): 1,902 s on 32 vCPUs (AMD EPYC).", "relaxations with a learned potential, and not DFT (63 atoms): 1 s on one shared H100."]}